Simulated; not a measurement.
{"material": "amorphous In₆₂Hf₃₀Sn₈ oxide", "nominal_atomic_percent": {"Hf": 11.15, "In": 23.05, "O": 62.83, "Sn": 2.97}, "how_its_cells_were_made": "The learned potential PET-MAD-S 1.6 cooled 6 melts of about 99 atoms (starting temperature 3700 to 4400 K) at 80 to 250 K/ps, with its pressure corrected to DFT's, to 45% of their starting temperature, and then to 300 K in a few ps. VASP, in r²SCAN+rVV10 without spin, then relaxed each glass's atoms and volume at 0 K. Springs kept the hot anions from pairing. So fast a quench leaves more disorder than a real glass has, and the composition may really crystallise or unmix.", "remarks": ["Some of these results are doubtful; see the notes after them."], "cell": "Number 3 of 4. One cell's values scatter about the glass's.", "atoms_in_the_cell": {"Hf": 11, "In": 24, "O": 64, "Sn": 3}, "structure": {"method": "A learned potential's quench, last relaxed in r²SCAN+rVV10 by our DFT code.", "cubic_cell_side_angstrom": 10.964, "positions_angstrom": {"Hf": [[3.62, 10.61, 4.3], [9.79, 1.89, 7.81], [4.38, 10.45, 9.04], [5.42, 6.4, 3.35], [1.41, 0.18, 2.33], [2.51, 6.29, 1.67], [8.94, 0.73, 1.98], [7.98, 3.76, 2.98], [0.2, 3.22, 0.36], [7.59, 10.53, 7.85], [3.23, 5.1, 9.09]], "In": [[9.89, 8.47, 7.83], [2.63, 5.24, 5.42], [3.98, 7.75, 6.68], [7.0, 1.22, 4.88], [0.08, 5.06, 3.21], [6.53, 9.04, 5.28], [8.35, 5.73, 0.28], [9.06, 5.21, 6.07], [3.02, 3.19, 3.09], [0.11, 5.13, 8.67], [7.41, 8.98, 10.93], [3.53, 2.44, 6.79], [6.59, 3.31, 8.79], [5.43, 0.87, 1.68], [4.13, 9.11, 1.03], [6.6, 6.91, 8.45], [5.21, 4.4, 0.67], [1.93, 8.41, 9.66], [5.89, 4.46, 5.83], [9.72, 10.29, 4.91], [0.1, 2.24, 4.85], [10.77, 8.26, 1.19], [3.06, 2.1, 10.45], [8.7, 7.16, 3.38]], "O": [[3.09, 0.5, 6.01], [10.59, 0.7, 3.45], [6.35, 10.91, 6.32], [3.61, 5.68, 0.07], [1.65, 3.72, 9.89], [5.91, 8.42, 7.21], [3.39, 10.69, 2.19], [8.07, 10.79, 3.61], [9.69, 10.69, 8.24], [3.19, 1.15, 8.44], [7.07, 4.09, 10.64], [10.32, 6.43, 4.77], [3.92, 5.05, 2.69], [6.52, 5.11, 2.18], [6.83, 3.17, 4.49], [9.12, 1.19, 5.9], [4.43, 8.94, 4.92], [4.25, 2.63, 1.39], [9.57, 3.69, 4.34], [7.29, 1.94, 2.09], [7.85, 1.66, 8.31], [7.55, 5.59, 4.6], [6.79, 7.94, 3.57], [4.72, 6.15, 5.24], [4.55, 6.21, 8.12], [1.89, 6.49, 3.69], [0.33, 9.41, 6.31], [10.27, 8.67, 3.53], [6.28, 10.53, 9.29], [1.46, 1.53, 0.8], [8.48, 9.18, 6.22], [2.11, 1.43, 3.73], [2.05, 8.31, 0.84], [0.46, 6.4, 1.53], [9.72, 2.6, 1.71], [8.73, 7.78, 1.2], [2.99, 9.32, 7.77], [10.47, 1.8, 9.8], [2.02, 7.11, 6.22], [1.46, 4.12, 1.77], [7.22, 5.08, 7.48], [3.94, 3.54, 5.03], [1.68, 6.44, 9.1], [4.21, 7.48, 2.24], [4.22, 0.4, 10.78], [4.05, 8.72, 9.97], [5.23, 0.71, 3.79], [1.78, 9.62, 3.89], [10.09, 3.8, 7.33], [6.76, 6.92, 10.51], [0.64, 1.46, 6.8], [2.52, 4.26, 7.33], [10.04, 4.72, 10.44], [6.07, 9.87, 1.26], [4.52, 3.52, 9.66], [1.33, 10.52, 9.31], [9.1, 5.33, 2.26], [1.29, 3.9, 4.52], [8.04, 8.68, 8.86], [8.6, 10.82, 0.15], [10.68, 8.62, 9.94], [10.81, 10.39, 1.2], [9.84, 6.46, 7.63], [5.57, 2.81, 7.08]], "Sn": [[10.45, 10.74, 10.15], [1.69, 10.8, 7.31], [0.91, 7.95, 4.73]]}}, "density": {"method": "The volume that VASP's r²SCAN+rVV10 gave after the learned potential's quench.", "known_error": "It was 4% from the measured density (root mean square) in 45 oxide glasses and dense films.", "g_per_cm3": 7.68}, "thermal_conductivity": {"method": "Calculated by the harmonic theory of Allen and Feldman, in r²SCAN+rVV10 without spin, by our plane-wave PAW DFT code. That relaxed the cell's atoms again at its volume, to 0.003 eV/Å, and found its force constants by perturbation theory, at 500 eV and Γ. They were interpolated to 4×4×4 wavevectors, with the long-ranged forces of the Born charges. A mode's diffusivity sums its couplings to the others by the heat flux, and we gave that sum's delta function a Gaussian's standard deviation of 1 meV, which is four spacings of the lower half of the modes. The modes have Bose–Einstein statistics, and the structure is frozen at every temperature. Anharmonicity, the long free paths of sound waves, any electrons' heat and a film's interfaces are left out.", "known_error": "It usually reads low, and it failed its check on films. For about 55 bulk oxide glasses at room temperature, it gave a median 0.8 of the measured value, and 0.65 to 1.1 for eight in ten. About a quarter of those were measured as diffusivities, which we multiplied by our own heat capacities. For 19 oxide and nitride films the median was 0.8 too, but that range was 0.5 to 1.6, and it predicted the changes between one laboratory's films no better than assuming none. In–Zn and In–Ga–Zn oxides read 0.45 to 0.75, and no oxide of Hf or Zr could be checked. Other temperatures are nearly unchecked, and the cold values can be much lower still, as Si₃N₄'s was at 100 K.", "at_300_k_w_per_m_k": 0.804, "along_x_y_and_z_at_300_k_w_per_m_k": [0.815, 0.792, 0.806], "by_temperature_w_per_m_k": {"100 K": 0.424, "150 K": 0.571, "200 K": 0.677, "250 K": 0.752, "300 K": 0.804, "400 K": 0.867, "500 K": 0.901, "600 K": 0.921}}, "dielectric_response": {"method": "Perturbation theory in r²SCAN+rVV10 by our DFT code, on a shifted 2×2×2 mesh, with the ions' part from the harmonic modes at Γ. One soft mode can dominate that part in a cell.", "known_error": "These weren't themselves checked against measurements. In 356 oxide cells both constants were a median 2% above those of a method in VASP, whose static constant erred by about 25% against measured oxides. That one was 1.6 to 1.8 times too high for five of nine films with much La or Zr, and only 0.4 to 0.6 of the four highest measured constants, those of Nb₂O₅, SrTa₂O₆, LaLuO₃ and a bismuth borate.", "electronic_dielectric_constant": 4.36, "static_dielectric_constant": 15.6, "mean_born_charges_e": {"Hf": 4.88, "In": 3.34, "O": -2.29, "Sn": 4.15}}, "notes_on_the_results": {"remarks": ["1 of the 6 melts showed Bragg peaks at first, and ended amorphous only when cooled again, faster.", "1 of the 6 melts ended with crystallites or stacked layers, and is left out.", "One melt gave no relaxation. The relaxation stalled."]}, "run_times": ["r²SCAN+rVV10 relaxation, perturbation theory with a field and Allen–Feldman sums in our DFT code (102 atoms): 775 s on 16 vCPUs (AMD EPYC)."]}